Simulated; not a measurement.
{"formula": "Ba4GaIr2O10", "space_group": "Cmc2_1", "property": "refractive index and optical absorption", "method": {"name": "r²SCAN by independent particles, moved to HSE06's gap, without excitons, local fields, phonons or spin–orbit coupling", "program": "dft", "known_error": "We have no test on magnets, and in our tests on 54 other crystals with direct gaps over 1.2 eV, it missed the refractive index measured below the gap by 3% on average."}, "notes": ["Spin–orbit coupling, which is left out, may change the gap and this spectrum.", "The onsets share the error of HSE06's gap. We have no test on such magnets, and in our tests on 44 magnetic insulators of 3d metals HSE06 missed the measured gap by 0.7 eV on average.", "The remaining notes are on the crystal's structure and ground state.", "The ground state's band edges weren't searched for again with spin–orbit coupling, so its gap with that may be too wide. The ground state's two gaps alone don't show whether spin–orbit coupling has inverted the bands.", "r²SCAN can choose the wrong magnetic order, or give one to a crystal that really has none."], "caution": "Some of these results are doubtful; see the notes after them.", "values": {"refractive_index_at_long_wavelengths": 2.62, "electronic_permittivity": 6.87, "refractive_index_at_589_nm": 1.9, "refractive_index_at_589_nm_by_polarisation": {"along a": 1.56, "along b": 2.22, "along c": 1.98}, "birefringence_at_long_wavelengths": 0.372, "birefringence_at_589_nm": 0.66, "abbe_number": null, "onset_of_direct_absorption_at_1_per_μm_eV": 1.27, "onset_above_band_gap_eV": 0.01, "onset_of_direct_absorption_at_10_per_μm_eV": 1.43, "direct_absorption_at_589_nm_per_μm": 12, "efficiency_of_an_ideal_solar_cell_0.5_μm_thick_by_direct_absorption_percent": 31.0}, "structure": {"cell": {"a": 5.746, "b": 13.438, "c": 13.054}, "sites": [["Ba", "4a", 0, 0.0061, 0], ["Ba", "4a", 0, 0.2126, 0.2379], ["Ba", "4a", 0, 0.2861, 0.521], ["Ba", "4a", 0, 0.4874, 0.7639], ["Ga", "4a", 0, 0.3904, 0.0348], ["Ir", "4a", 0, 0.1301, 0.7342], ["Ir", "4a", 0, 0.2447, 0.8844], ["O", "4a", 0, 0.0145, 0.2239], ["O", "4a", 0, 0.2064, 0.03], ["O", "4a", 0, 0.2863, 0.733], ["O", "4a", 0, 0.4739, 0.5468], ["O", "8b", 0.221, 0.354, 0.92], ["O", "8b", 0.2287, 0.1333, 0.8498], ["O", "8b", 0.2471, 0.1378, 0.6315]], "relaxed_in": "r²SCAN", "starting_structure": "a guess, made by putting other elements into another crystal's structure, and relaxing or resizing it with learned potentials"}, "ground_state": {"method": "r²SCAN", "program": "dft", "energy_above_hull_meV_per_atom": 13, "magnetic_order": "antiferromagnetic"}, "notes_on_the_results": {"notes": ["Every transition is moved up by 1.06 eV, which makes the least direct gap 1.26 eV, as in HSE06. That is also its band gap.", "The transition across r²SCAN's least direct gap is forbidden or nearly so: its Kane energy 2|p|²/m is under 0.01 eV. No transition at that point up to 3.0 eV higher has a mean Kane energy of 1 eV.", "Some polarisation reaches 1 per μm at 1.26 eV, and at 1.35 eV all of them do, a spread of 0.09 eV. By axis, it is first reached at 1.26 eV along a, 1.35 eV along b and 1.32 eV along c.", "Up to 8 eV, the mean ε₂, smoothed by 0.1 eV, has peaks of 9.2 at 1.5 eV, 7.3 at 2.8 eV, 1.4 at 4.2 eV and 5.2 at 7.2 eV.", "Light of 589 nm lies above the direct gap, so the index there is the real part of a complex one, which we haven't tested and which can change fast with the wavelength. The mean index rises by 0.2420 from 656 to 486 nm, for an Abbe number of 3.7, which doesn't count, since the crystal absorbs at or near those wavelengths.", "Sunlight (AM1.5G) offers 37.3 mA/cm² above the band gap of 1.26 eV, of which a film 500 nm thick on a mirror, with no reflection at its front, absorbs 35.1. With only the radiative loss of a perfect absorber with that gap, a film's efficiency would be 31.0%. That is as uncertain as the absorption near the edge.", "The shift exceeds the gap that it corrects, so the strength of the absorption near the edge is uncertain. Where that absorption is strong, the index is uncertain too, even at long wavelengths. In a magnet one shift for all transitions is crude, and those within an ion's own shell, which colour many such crystals, are missing. If p, d or f levels of Ir form a band edge, spin–orbit coupling mixes them, which can brighten a weak or forbidden transition, though not one that parity forbids, and can shrink the spread between polarisations.", "HSE06 can hold up moments and open a false gap in a compound of a 4d or 5d metal that is really a metal, as many ruthenates and molybdates are.", "The remaining notes are on the crystal's structure and ground state.", "In r²SCAN, a gap as narrow as this crystal's is often half the real one, or less."]}, "run_times": {"this_property": ["HSE06 single point with band energies (68 atoms, 6 k-points, bands at 3 k-points, spin-polarised): 2.7 min on 32 vCPUs (AMD EPYC).", "r²SCAN single point with independent-particle optics (68 atoms, 96 k-points, 624 bands, k·p interpolation between the k-points, spin-polarised): 13 min on 32 vCPUs (AMD EPYC).", "r²SCAN single point with independent-particle optics (68 atoms, 96 k-points, 1 k-point for the optics, 198 empty bands, spin-polarised): 42 min on 16 vCPUs (AMD EPYC).", "Together these used 19 vCPU-hours."]}}